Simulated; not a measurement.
{"formula": "Fr3Sb2Cl9", "space_group": "P-3m1", "property": "Mössbauer parameters", "of": {"nucleus": "121Sb"}, "method": {"name": "r²SCAN+rVV10", "program": "dft", "known_error": "In our tests its isomer shifts missed 16 measured ones by 0.5 mm/s on average, and its quadrupole couplings missed 83 measured ones of various elements, three of them Sb's, by 10% in the median."}, "notes": ["The parameters are for atoms at rest. Velocities are for the γ ray of 37.13 keV. The coupling is eQVzz, for the ground level's tabulated quadrupole moment Q of −543 mb (Stone, IAEA, INDC(NDS)-0833, 2021).", "The isomer shift is against InSb, from the density at the nucleus by a straight line that is fitted to the measured shifts of 16 sites. In our tests that line put InSb itself at +0.47 mm/s, and not at zero. How well it ranks similar crystals hasn't been tested.", "Spin–orbit coupling is left out, which can move the gradients at and beside Sb. In our tests it moved some heavy elements' by next to nothing, and Bi's in Bi₂Se₃ by over half.", "The remaining notes are on the crystal's structure and ground state.", "Nearly all the compounds of Fr from which the hull is built are copies of like elements' compounds, so a missing competing phase is likelier than usual.", "The gap of a halide in r²SCAN+rVV10 is typically 25 to 35% too narrow, by our tests.", "With spin–orbit coupling a gap in r²SCAN+rVV10 is usually too narrow, so it needn't be nearer the real one than the gap without."], "values": {"sites": {"Sb": {"isomer_shift_mm_per_s": -9.43, "quadrupole_coupling_mm_per_s": 2.52, "Vzz_1e21_V_per_m2": -5.74, "asymmetry": 0, "Vzz_axis": "along c"}}}, "structure": {"cell": {"a": 7.572, "c": 9.296}, "sites": [["Fr", "1a", 0, 0, 0], ["Fr", "2d", "1/3", "2/3", 0.3303], ["Sb", "2d", "1/3", "2/3", 0.8114], ["Cl", "3e", 0.5, 0, 0], ["Cl", "6i", 0.1732, 0.8268, 0.6636]], "relaxed_in": "r²SCAN+rVV10", "starting_structure": "a guess, made by putting other elements into another crystal's structure, with its cell estimated from like compounds, by learned potentials and a fit to DFT's volumes"}, "ground_state": {"method": "r²SCAN+rVV10", "program": "dft", "energy_above_hull_meV_per_atom": 0, "magnetic_order": "none"}, "notes_on_the_results": {"notes": ["By Löwdin's projections, Sb's valence shell holds 1.92 s and 2.01 p electrons, of which the p orbital along the axis of Vzz holds 0.70 electrons, and the two across it 0.65 each on average. These counts move charge from anions to cations, so they compare only between sites with like neighbours, and to about 0.03 electron. In our tests an imbalance of under 0.2 electron followed the gradient poorly. In a few test crystals an s electron was worth about −19 mm/s of shift, and a p electron +1."]}, "run_times": {"this_property": ["r²SCAN+rVV10 single point with electric field gradients (14 atoms, 100 k-points): 53 s on 4 vCPUs (Intel Xeon).", "r²SCAN+rVV10 single point (14 atoms, 100 k-points): 36 s on 4 vCPUs (Intel Xeon).", "Together these used 5.9 vCPU-minutes."]}}